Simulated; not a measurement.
{"formula": "ZnSnSb2", "space_group": "I-42d", "property": "point defect", "of": {"defect": "Al on Zn's site"}, "method": {"name": "HSE06 supercell at one k-point, with the atoms held where r²SCAN+rVV10 left them after a search in PBEsol, and corrected for its size", "program": "VASP 6.6.1, with our DFT code for the band gap and the permittivities, and pydefect 0.10.1 for the correction", "known_error": "Twenty donors' levels were 0.13 eV from measured ones on average, but the eight deeper than 0.1 eV were 0.3 off and the worst 1.2."}, "notes": ["Charges from +1 to −1 were calculated, in a supercell of 48 atoms whose images lie 11.8 Å apart. There, at one mean-value k-point, away from Γ, VASP relaxed seven defect structures with PBEsol, and then, with r²SCAN+rVV10, the best at each charge that the defect held. A relaxation stops, often at its first step in the second functional, once it is predicted to gain under 4 meV more in the first or 8 meV in the second, and that gain is counted. One that runs out of steps may have up to 50 meV left. The size correction (after Kumagai and Oba) uses a static permittivity of 15.2 to 15.4 by axis, from our DFT code's perturbation theory with r²SCAN. That functional gives this crystal a direct gap of only 0.26 eV, so the permittivity is a rough one, from a coarse k-mesh that avoids the points of high symmetry.", "A shallow level's depth isn't the hybrid's own, since the model takes its mass and permittivity from the study in r²SCAN.", "The remaining notes are on the crystal's structure and ground state.", "With spin–orbit coupling a gap in r²SCAN+rVV10 is usually too narrow, so it needn't be nearer the real one than the gap without."], "caution": "Some of these results are doubtful; see the notes after them.", "values": {"host_band_gap_eV": 0.57, "stable_charges": [1, 0], "transition_levels": [{"charges": "+1/0", "above_valence_band_eV": 0.57, "below_conduction_band_eV": 0.0, "kind": "shallow donor"}]}, "structure": {"cell": {"a": 6.277, "c": 12.607}, "sites": [["Zn", "4a", 0, 0, 0], ["Sn", "4b", 0, 0, 0.5], ["Sb", "8d", 0.2234, 0.25, 0.125]], "relaxed_in": "r²SCAN+rVV10", "starting_structure": "a calculated one from the Materials Project"}, "ground_state": {"method": "r²SCAN+rVV10", "program": "our DFT code", "energy_above_hull_meV_per_atom": 0, "magnetic_order": "none"}, "notes_on_the_results": {"notes": ["VASP then ran HSE06 on two of the defect's structures and on the perfect cell, with the atoms held. Those are the states that were stable in r²SCAN or might become so, and the hybrid hasn't tested any other charge. The valence-band top is the perfect cell's highest level, moved by r²SCAN's step from its k-point to the true top, and the gap of 0.6 eV is HSE06's by our DFT code. Spin–orbit coupling is left out, and may narrow that gap by up to a few tenths of an eV.", "As the Fermi level rises through the gap, the defect's charge goes from +1 to 0. (+1/0) is shallow: no deeper state of its electron was found, and a hydrogen-like model with a calculated band mass of 0.053 free-electron masses binds it by under 0.01 eV. No negative state was found to be stable in the gap.", "Counting from the valence-band top, the study from r²SCAN+rVV10's energies, in the same gap, has (+1/0) shallow, under 0.01 eV from the conduction-band bottom by a hydrogen-like model.", "At a charge of +1, it has 4 Sb at 2.69 Å, where Zn had 4 Sb at 2.63 Å.", "In HSE06 some of the charge is in a band at a charge of 0, so that state is left out.", "At a charge of −1 the extra electrons spread widely from each of the search's usual starting structures that settled in PBEsol, whose conduction band lies too low. So three distorted starting structures were relaxed again at a k-point where that band lies 0.44 eV higher. None gave a settled structure with those electrons localised in the gap. A DX centre isn't ruled out.", "These further numbers aren't settled. A state at a charge of 0 isn't counted, since some of the charge is in a band. If it is counted, then by HSE06's own states, at +1 and 0, (+1/0) lies 0.31 eV inside the conduction band. The energy of so spread an electron depends on the cell. At its one k-point, the perfect crystal's lowest empty level lies 0.55 eV above the conduction-band bottom, and the electron gains up to 0.09 eV by exchange with itself.", "With so narrow a gap in r²SCAN the bands are far from parabolic, so the band mass is rough, and so is a shallow level's depth. Only the nearest neighbours are listed, so longer bonds may be left out.", "The remaining notes are on the crystal's structure and ground state.", "In r²SCAN+rVV10, a gap as narrow as this crystal's is often half the real one, or less."]}, "run_times": {"this_property": ["Our DFT code, r²SCAN single point, 2 runs (8 atoms): 7 s (36 k-points) and 10 s (147 k-points) on 4 vCPUs (AMD EPYC).", "Our DFT code, r²SCAN single point with band energies, 5 runs (8 atoms): from 10 s (75 k-points, bands at 4 k-points) to 23 s (5×5×5 k-mesh, bands at 61 k-points) on 4 vCPUs (AMD EPYC), summing to 68 s.", "Our DFT code, HSE06 single point with band energies, 2 runs (8 atoms, 75 k-points, bands at 3 k-points): 73 s to 1.9 min each on 16 vCPUs (AMD EPYC).", "Our DFT code, r²SCAN DFPT permittivity and Born charges with their ground state (8 atoms, 32 k-points): 4.1 min on 4 vCPUs (AMD EPYC).", "Our DFT code, r²SCAN DFPT Γ-point phonons with their ground state (8 atoms, 32 k-points): 21 min on 4 vCPUs (AMD EPYC).", "pydefect, finite-size charge corrections, 7 runs: 2 s each on 4 vCPUs, summing to 14 s.", "Its runs, timed or not, include those on the perfect crystal, and the semilocal search for the defect's structures."]}}